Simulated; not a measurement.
{"material": "amorphous SiO₂", "defect": "Zn in place of Si", "method": "These results are calculated by density functional theory, in the hybrid HSE06 unless a key names another functional. The film is modelled by 6 periodic cells, with no surface, which were chosen from 12 for a low energy, a wide gap and few dangling bonds. First the learned potential PET-MAD-S 1.6 quenched them from the melt at about 80 K/ps, with springs to keep hot anions from pairing. r²SCAN then aged each by keeping whichever of over 100 local disturbances lowered it, and r²SCAN+rVV10 relaxed it to zero stress. Plain r²SCAN then relaxed its atoms once more. Each site is a random Si atom of a cell. The film only relaxes about the defect, and isn't melted or annealed with it, so an impurity that was there during growth may be bonded otherwise. Our plane-wave PAW DFT code relaxed each charge at fixed volume and spin, first in r²SCAN (500 eV) from distorted starts and from the neighbouring charges' structures, and then in HSE06 (450 eV) from the best of those, at the k-point (¼, ¼, ¼), with Γ too for the band edges. Spin–orbit coupling and zero-point motion are left out. Charged cells have Kumagai and Oba's correction, and vertical levels that of Gake et al., both in our own code, with the film's dielectric constants from perturbation theory in r²SCAN, at Γ in one to three of its cells.", "known_error": "In our tests, mostly on vacancies, H and main-group guests in oxides and nitrides, a site's thermodynamic level in HSE06 moved by 0.05 eV in VASP at the same structures (root mean square), by 0.2 in a cell four times as large, and by 0.2 with 60% more starts, which moved a mean of six sites by 0.1. Most hardly moved, and a few by 1 eV or more. Those starts moved HSE06's vertical levels by 0.4 eV, and formation energies in both HSE06 and r²SCAN by 0.2, apart from two sites in Si₃N₄. Where we compared them, HSE06's gaps of such cells lay from about 1.5 eV under measured ones (SiO₂ and AlN) to about 1 over (Nb₂O₅), so whether a level near an edge is in a real film's gap isn't settled.", "check_against_measurements": "In HSE06, eleven vertical levels in amorphous oxides were 0.9 eV from measured absorption, photoemission and detrapping energies (root mean square), which misses our bar of 0.6, though an absorption also has the attraction that these leave out. The error in a change was 1.2 eV, against 2.1 for predicting none. HSE06's thermodynamic levels in two silicate glasses failed against redox potentials in melts: under 80% of pairs were in order, and changes were worse than predicting none. A melt compensates each charge and these cells don't, and the errors follow the defect's charge, by about 1 eV for each unit.", "warnings": ["Some of these results are doubtful; see the notes after them."], "definitions": "A level is the Fermi level at which two relaxed charges are equal in energy, whatever barrier lies between them. A vertical level keeps the atoms of its first charge, and has no attraction between electron and hole. Each method's edges are its own highest filled and lowest empty levels of the same cell with nothing added. They can be tail states, and they and the film's own traps can lie on the miscoordinated atoms that a fast quench leaves. U is the level at which a charge gains an electron less that at which it loses one. It is given only at sites where every carrier is on or beside the defect, and the spin on the Zn changes in both steps with no bond between anions made or broken, so its mean needn't be the difference of the mean levels. A carrier counts as spread if under about half of it lies in a sphere of 15 atoms' volume. So small a cell can't hold a shallow, hydrogen-like state. A state with no unpaired electron is spin-restricted. Each method has its own state of each charge, which is the lowest that it found, except that one with a spread carrier has to be 0.7 eV lower to count, and one with a carrier trapped elsewhere 0.5 eV. Charges that weren't tried can be lower, as the film itself can trap further carriers. A bond is any contact within 0.45 Å of the covalent radii's sum that no third atom bridges at over 80°. Formation energies have the Fermi level at the method's own valence edge, and exchange atoms with hcp Zn and Si. They leave out what the glass itself gained, where undoing the defect shows a gain. If the Zn held all the change, its formal valence would be the charge plus 4. An atom's spin or share is that in its Voronoi cell.", "charges_tried": ["0", "−1", "−2"], "site": "5 of 6", "place_angstrom": [9.73, 3.69, 2.53], "bonds_of_the_Si_that_was_there_in_r2scan": "O at 1.61, O at 1.62, O at 1.63, O at 1.64 Å", "the_host_cells_atoms_by_number_of_bonds_in_r2scan": {"O": {"2": 72}, "Si": {"4": 36}}, "structure_before_relaxing_made_from_the_r2scan_host": {"lattice_angstrom": [[11.877, -0.06, -0.297], [-0.068, 11.385, -0.465], [-0.317, -0.476, 11.243]], "positions_angstrom": {"O1": [5.76, 6.25, 10.24], "O2": [6.48, -0.36, 7.38], "O3": [9.84, 4.15, 0.96], "O4": [4.8, 6.81, 7.69], "O5": [5.25, 3.54, -0.12], "O6": [11.4, 9.49, 7.95], "O7": [1.22, 1.02, 10.57], "O8": [0.94, 4.47, 8.99], "O9": [3.06, 2.71, 9.34], "O10": [4.76, 6.53, 3.7], "O11": [6.75, 5.13, 1.15], "O12": [8.39, 1.08, 6.36], "O13": [3.46, 5.29, 9.33], "O14": [11.2, 0.19, 5.59], "O15": [4.84, 10.05, 8.8], "O16": [8.43, 9.53, -0.23], "O17": [0.31, 7.93, 6.27], "O18": [10.52, 5.15, 7.31], "O19": [1.69, 4.62, 3.09], "O20": [1.73, 10.85, 5.32], "O21": [11.64, 9.66, 3.37], "O22": [7.74, 4.56, 10.16], "O23": [7.79, 10.16, 4.8], "O24": [3.38, 1.71, 6.04], "O25": [1.14, 8.69, 1.66], "O26": [3.09, -0.08, 7.99], "O27": [7.16, 10.96, 9.42], "O28": [11.54, 10.78, 1.01], "O29": [11.13, 3.67, 3.34], "O30": [5.88, 9.14, 3.41], "O31": [1.48, 3.14, 5.09], "O32": [8.21, 7.13, 0.59], "O33": [2.55, 6.49, 1.58], "O34": [5.38, 1.32, 9.15], "O35": [4.0, 4.14, 4.92], "O36": [0.9, 0.68, 3.74], "O37": [10.39, 8.42, 1.27], "O38": [9.08, 2.22, 2.79], "O39": [0.43, 2.06, 1.6], "O40": [10.5, 5.2, 9.89], "O41": [5.85, 4.47, 8.34], "O42": [8.43, 3.48, 5.41], "O43": [0.14, 6.98, 8.76], "O44": [8.76, 6.06, 5.4], "O45": [2.18, 11.55, 1.0], "O46": [9.72, 10.61, 9.69], "O47": [0.37, 5.49, 5.24], "O48": [2.37, 10.06, 9.78], "O49": [11.27, 2.87, 10.47], "O50": [2.61, 6.65, 6.09], "O51": [4.87, 4.12, 2.52], "O52": [2.78, 4.05, 7.15], "O53": [8.74, 4.79, 3.16], "O54": [9.83, 7.63, 7.18], "O55": [2.08, 3.88, 0.6], "O56": [8.58, 0.67, 0.89], "O57": [3.46, 8.61, 2.96], "O58": [8.94, 10.24, 7.17], "O59": [8.21, 9.15, 2.38], "O60": [2.93, 8.65, 7.65], "O61": [7.23, 0.16, 3.11], "O62": [4.5, 8.36, 5.51], "O63": [6.49, 4.88, 4.53], "O64": [12.04, 5.45, 0.88], "O65": [10.86, 0.6, 8.24], "O66": [10.53, 2.55, 6.63], "O67": [8.22, 3.13, 7.99], "O68": [8.02, 5.79, 7.86], "O69": [1.38, 7.4, 3.87], "O70": [1.12, 1.52, 7.31], "O71": [4.06, 1.26, -0.15], "O72": [6.72, 2.42, 1.75], "Si73": [2.38, 0.64, 6.76], "Si74": [1.17, 6.89, 5.38], "Si75": [8.08, 4.83, 4.62], "Si76": [5.0, 4.93, 3.92], "Si77": [8.91, 2.57, 6.63], "Si78": [0.38, 11.02, 4.43], "Si79": [1.68, 5.13, 1.58], "Si80": [2.34, -0.01, 11.17], "Si81": [4.96, 5.73, 8.9], "Si82": [11.41, 1.22, 6.86], "Si83": [0.97, 2.71, 0.21], "Si84": [2.16, 7.78, 2.51], "Si85": [0.64, 4.23, 4.26], "Si86": [2.52, 4.12, 8.73], "Si87": [3.27, 9.99, 8.44], "Si88": [7.87, 1.35, 2.16], "Si89": [11.62, 9.34, 1.76], "Si90": [11.41, 7.98, 7.39], "Si91": [5.91, 3.77, 1.33], "Si92": [10.19, 10.55, 8.15], "Si93": [8.62, 11.03, -0.79], "Si94": [7.47, 4.44, 8.57], "Si95": [5.99, -0.18, 8.91], "Si96": [4.7, 8.15, 3.91], "Si97": [9.28, 6.15, 6.92], "Si98": [3.75, 7.59, 6.74], "Si99": [-0.37, 5.43, 8.9], "Si100": [0.83, 0.6, 2.14], "Si101": [4.27, 1.99, 10.14], "Si102": [7.25, 6.03, -0.09], "Si103": [7.87, 10.96, 6.2], "Si104": [8.8, 8.56, 1.0], "Si105": [10.65, 4.21, 11.17], "Si106": [7.23, 10.04, 3.3], "Si107": [2.95, 3.27, 5.77], "Zn108": [9.73, 3.69, 2.53]}}, "gap_in_hse06_ev": 7.45, "gap_in_r2scan_ev": 6.3, "levels": [{"charges": "0/−1", "above_valence_edge_in_hse06_ev": 3.38, "below_conduction_edge_in_hse06_ev": 4.07, "above_valence_edge_in_r2scan_ev": 2.24, "notes_on_hse06": ["Here the spin changes on the atoms beside the Zn, and hardly on the Zn itself."]}, {"charges": "−1/−2", "above_valence_edge_in_hse06_ev": 3.84, "below_conduction_edge_in_hse06_ev": 3.61, "above_valence_edge_in_r2scan_ev": 3.05, "notes_on_hse06": ["Here the spin changes on the atoms beside the Zn, and hardly on the Zn itself."]}], "vertical_levels": [{"from_charge": "0", "to_charge": "−1", "above_valence_edge_in_hse06_ev": 7.89, "below_conduction_edge_in_hse06_ev": -0.44, "notes_on_hse06": ["Here it lies within the conduction band."]}, {"from_charge": "−1", "to_charge": "0", "above_valence_edge_in_hse06_ev": 0.96, "below_conduction_edge_in_hse06_ev": 6.49}, {"from_charge": "−1", "to_charge": "−2", "above_valence_edge_in_hse06_ev": 5.98, "below_conduction_edge_in_hse06_ev": 1.47}, {"from_charge": "−2", "to_charge": "−1", "above_valence_edge_in_hse06_ev": 2.61, "below_conduction_edge_in_hse06_ev": 4.84}], "states_in_hse06": [{"charge": "0", "unpaired_electrons": 0, "carriers": "on or beside the defect", "lowest_of_the_charges_tried_at_fermi_levels": "below 3.38 eV", "formation_energy_in_r2scan_ev": 8.0, "bonds_of_the_added_Zn": "O at 1.79, O at 1.81, O at 2.08 Å", "new_bonds_between_anions": ["O38–O53 at 1.44 Å"], "other_minima": [{"uncorrected_energy_over_this_in_hse06_ev": 1.49, "unpaired_electrons": 2}], "unpaired_electrons_tried_in_either_method": [0, 2], "starts": {"HSE06": 3, "r²SCAN": 25}, "largest_force_ev_per_angstrom": 0.025, "relaxed_positions_of_atoms_that_moved_over_0.15_angstrom": {"O1": [5.68, 6.38, 10.4], "O2": [6.31, -0.74, 7.62], "O3": [9.69, 4.7, 0.64], "O4": [4.8, 6.94, 7.8], "O6": [11.17, 9.23, 7.98], "O7": [1.09, 1.11, 10.55], "O8": [1.06, 4.44, 8.84], "O11": [6.93, 4.99, 0.93], "O12": [8.12, 0.97, 7.13], "O15": [4.63, 10.04, 9.06], "O16": [8.45, 9.6, 0.01], "O17": [0.48, 8.17, 6.09], "O18": [10.63, 4.93, 7.2], "O22": [7.95, 5.31, 9.97], "O23": [7.62, 10.43, 4.89], "O27": [7.01, 10.9, 9.67], "O29": [11.19, 3.58, 3.67], "O30": [6.01, 8.95, 3.47], "O31": [1.62, 3.26, 5.2], "O32": [8.01, 7.28, 0.93], "O35": [4.18, 3.99, 4.84], "O36": [0.75, 0.77, 3.71], "O38": [8.52, 2.03, 3.38], "O39": [0.17, 2.09, 1.52], "O40": [10.75, 5.45, 9.73], "O41": [5.96, 4.69, 8.43], "O42": [7.93, 3.13, 5.79], "O43": [0.29, 6.9, 8.34], "O44": [9.11, 5.36, 5.0], "O45": [2.05, 11.69, 1.0], "O47": [0.45, 5.61, 5.28], "O48": [2.13, 10.11, 9.79], "O49": [11.22, 3.06, 10.42], "O51": [4.94, 4.23, 2.39], "O52": [3.1, 4.14, 7.15], "O53": [8.43, 3.45, 3.21], "O54": [10.0, 7.37, 6.54], "O56": [8.62, 0.76, 1.05], "O58": [8.8, 9.97, 7.23], "O59": [8.42, 9.28, 2.65], "O61": [6.94, -0.01, 2.99], "O63": [6.6, 4.87, 4.37], "O65": [10.82, 0.36, 8.19], "O66": [10.29, 2.35, 6.71], "O67": [8.29, 3.28, 8.33], "O68": [8.12, 5.72, 7.36], "O72": [6.58, 2.33, 1.63], "Si74": [1.28, 6.99, 5.32], "Si75": [8.01, 4.23, 4.66], "Si77": [8.71, 2.43, 7.02], "Si80": [2.18, 0.07, 11.16], "Si81": [4.97, 5.86, 9.02], "Si82": [11.3, 1.1, 6.85], "Si83": [0.83, 2.79, 0.2], "Si87": [3.12, 10.01, 8.51], "Si88": [7.61, 1.25, 2.21], "Si90": [11.43, 7.92, 7.1], "Si92": [10.06, 10.38, 8.17], "Si93": [8.58, 11.06, -0.63], "Si94": [7.58, 4.72, 8.52], "Si95": [5.86, -0.31, 9.11], "Si97": [9.49, 5.85, 6.51], "Si99": [-0.22, 5.41, 8.69], "Si100": [0.67, 0.67, 2.12], "Si102": [7.3, 6.22, -0.05], "Si103": [7.67, 10.82, 6.44], "Si104": [8.83, 8.62, 1.23], "Si105": [10.67, 4.48, 11.02], "Si107": [3.1, 3.28, 5.8], "Zn108": [10.19, 4.01, 2.24]}}, {"charge": "−1", "unpaired_electrons": 1, "carriers": "on or beside the defect", "lowest_of_the_charges_tried_at_fermi_levels": "above 3.38 eV and below 3.84 eV", "formation_energy_in_r2scan_ev": 10.24, "correction_included_in_hse06_ev": 0.39, "bonds_of_the_added_Zn": "O at 1.84, O at 1.87, O at 1.97, O at 2.12 Å", "atoms_with_most_spin": [{"atom": "O38", "spin": 0.57, "from_the_added_atom_angstrom": 2.1, "bonds": "Si at 1.62, Zn at 2.12 Å"}, {"atom": "O53", "spin": 0.4, "from_the_added_atom_angstrom": 2.0, "bonds": "Si at 1.60, Zn at 1.97 Å"}], "unpaired_electrons_tried_in_either_method": [1], "starts": {"HSE06": 3, "r²SCAN": 10}, "largest_force_ev_per_angstrom": 0.04, "relaxed_positions_of_atoms_that_moved_over_0.15_angstrom": {"O1": [5.71, 6.41, 10.34], "O2": [6.36, -0.54, 7.57], "O3": [9.66, 4.48, 0.62], "O5": [5.11, 3.54, -0.02], "O6": [11.27, 9.35, 7.94], "O11": [6.88, 5.01, 0.88], "O12": [8.24, 1.04, 6.85], "O15": [4.71, 10.07, 9.0], "O17": [0.51, 8.12, 6.15], "O18": [10.62, 5.03, 7.22], "O22": [7.95, 5.23, 9.97], "O23": [7.63, 10.34, 4.87], "O27": [7.08, 10.91, 9.61], "O29": [11.12, 3.63, 3.64], "O30": [5.98, 8.99, 3.39], "O31": [1.53, 3.23, 5.21], "O32": [8.02, 7.24, 0.9], "O38": [8.83, 2.02, 3.14], "O39": [0.21, 2.03, 1.52], "O40": [10.69, 5.38, 9.78], "O41": [5.96, 4.65, 8.42], "O42": [8.11, 3.28, 5.65], "O43": [0.25, 6.96, 8.49], "O44": [9.06, 5.62, 5.04], "O47": [0.45, 5.59, 5.32], "O48": [2.2, 10.09, 9.76], "O51": [5.14, 4.15, 2.58], "O52": [3.02, 4.09, 7.18], "O53": [8.08, 4.05, 3.09], "O54": [9.99, 7.49, 6.68], "O56": [8.67, 0.63, 1.02], "O58": [8.82, 10.07, 7.22], "O59": [8.39, 9.29, 2.56], "O61": [6.98, 0.05, 3.02], "O63": [6.47, 5.06, 4.8], "O65": [10.81, 0.46, 8.2], "O66": [10.41, 2.45, 6.69], "O67": [8.3, 3.27, 8.22], "O68": [8.11, 5.79, 7.43], "O72": [6.68, 2.27, 1.55], "Si75": [7.97, 4.49, 4.62], "Si77": [8.8, 2.52, 6.86], "Si88": [7.75, 1.26, 2.21], "Si90": [11.46, 7.96, 7.17], "Si94": [7.59, 4.7, 8.5], "Si95": [5.91, -0.22, 9.1], "Si97": [9.46, 5.97, 6.57], "Si99": [-0.26, 5.44, 8.76], "Si102": [7.3, 6.21, -0.09], "Si103": [7.72, 10.89, 6.37], "Si104": [8.82, 8.6, 1.18], "Si105": [10.64, 4.37, 11.05], "Zn108": [9.85, 3.68, 2.3]}}, {"charge": "−2", "unpaired_electrons": 0, "lowest_of_the_charges_tried_at_fermi_levels": "above 3.84 eV", "formation_energy_in_r2scan_ev": 13.29, "correction_included_in_hse06_ev": 1.63, "bonds_of_the_added_Zn": "O at 1.89, O at 1.94, O at 1.95, O at 1.98 Å", "unpaired_electrons_tried_in_either_method": [0], "starts": {"HSE06": 2, "r²SCAN": 8}, "largest_force_ev_per_angstrom": 0.013, "relaxed_positions_of_atoms_that_moved_over_0.15_angstrom": {"O1": [5.84, 6.39, 10.2], "O3": [9.65, 4.33, 0.69], "O5": [5.17, 3.45, 0.12], "O8": [1.06, 4.57, 9.03], "O11": [6.7, 5.14, 0.95], "O17": [0.43, 8.03, 6.22], "O22": [7.83, 4.78, 10.0], "O23": [7.61, 10.18, 4.82], "O29": [11.14, 3.63, 3.6], "O30": [5.93, 8.95, 3.32], "O38": [9.02, 1.79, 3.17], "O39": [0.26, 2.03, 1.53], "O40": [10.63, 5.36, 9.89], "O42": [8.24, 3.45, 5.47], "O44": [9.04, 5.88, 5.2], "O47": [0.48, 5.53, 5.36], "O51": [5.18, 4.09, 2.73], "O52": [2.91, 4.08, 7.24], "O53": [8.12, 4.59, 3.04], "O54": [9.92, 7.56, 6.98], "O61": [7.0, -0.02, 2.97], "O63": [6.45, 5.17, 4.95], "O68": [8.11, 5.75, 7.61], "O72": [6.84, 2.34, 1.7], "Si76": [5.11, 4.96, 4.08], "Si88": [7.89, 1.22, 2.27], "Si91": [6.09, 3.74, 1.44], "Si97": [9.43, 6.05, 6.74], "Zn108": [9.64, 3.53, 2.46]}}], "notes_on_the_results": {"warnings": ["HSE06 often shares a hole between two O in silica, as at five of our six sites of Al there, where spin resonance finds it on one."]}}